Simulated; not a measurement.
{"formula": "Ni2CoSb", "space_group": "P4/mmm", "property": "optical response and colour of a metal", "method": {"name": "r²SCAN", "program": "dft", "known_error": "In our tests on 21 metals, its reflectance near 633 nm missed the measured one by 4 percentage points in the median, but by 19 to 28 in copper, TiN and AuAl₂, and in an earlier test by 38 in VN."}, "notes": ["The spectrum is that of independent particles, without local fields or spin–orbit coupling. The free electrons' damping isn't calculated, but taken as 0.1 eV. The transitions between bands are smeared by 0.1 eV, and their lifetimes, which would smooth peaks and dips, are left out.", "A reflectance is a flat surface's at normal incidence, and the colour is that of its mirror reflection in daylight. They and ε are means over polarisations. The film is free-standing and has that mean ε, and the sunlight is AM1.5G. The sphere is far smaller than the wavelength, and a value for a range is a mean over photon energy.", "These are the figures of the magnetic order that is given, and can change much with that order. The plasma energy and colour can be far off if the moments are false.", "The lowest plasmon is taken as the first energy at which ε₁ rises through zero with an ε₂ under 2, or under 5 if that zero is sharp. The strongest peak of energy loss can lie far higher. Over 8 eV ε₁ often grazes zero, so the plasmon can be many eV wide, and another zero could have counted. Its energy hasn't been tested against measurement.", "The remaining notes are on the crystal's structure and ground state.", "r²SCAN puts the magnetic metals Cr, Fe and Co too low in energy beside many of their compounds, so one that has been made can seem unstable, most of all where that element is among its competing phases.", "r²SCAN can give a metal moments that are too large, or that the real one lacks, and can choose the wrong order."], "values": {"unscreened_plasma_energy_of_free_electrons_eV": 4.72, "polarisation_of_plasmon_and_onset": "none, as they are those of the mean ε", "lowest_plasmon_eV": 16.75, "interband_onset_eV": null, "reflectance_percent": {"450 nm": 54, "550 nm": 57, "633 nm": 55, "650 nm": 56}, "permittivity_at_633_nm": {"ε1": 0.53, "ε2": 21}, "interband_ε2": {"0.5 eV": 20, "0.75 eV": 32, "1 eV": 37, "1.25 eV": 29, "1.5 eV": 26, "2 eV": 21, "3 eV": 11, "5 eV": 9.0}, "colour_CIELAB": {"L*": 80, "a*": -4, "b*": 3, "C*": 5}, "sunlight_absorbed_by_an_opaque_piece_percent": 41, "daylight_through_a_10_nm_film_percent": 20, "width_of_hyperbolic_range_eV": 0.0, "absorption_of_a_small_sphere_in_water_um2_per_um3": {"400 to 700 nm": 17, "700 to 1350 nm": 4.7}, "mean_interband_ε2_from_800_to_2500_nm": 30}, "structure": {"cell": {"a": 3.673, "c": 3.768}, "sites": [["Ni", "2e", 0, 0.5, 0.5], ["Co", "1a", 0, 0, 0], ["Sb", "1c", 0.5, 0.5, 0]], "relaxed_in": "r²SCAN", "starting_structure": "a calculated one from the Alexandria database"}, "ground_state": {"method": "r²SCAN", "program": "dft", "energy_above_hull_meV_per_atom": 148, "magnetic_order": "ferromagnetic"}, "notes_on_the_results": {"notes": ["The mean ε₁ first rises through zero at 0.70 eV, but with an ε₂ of 31 that is too damped to count as a plasmon. The lowest zero that is sharp, or has little loss, is the plasmon at 16.75 eV.", "Up to 8 eV, the mean ε₂ of the transitions between bands has a local peak of 42 at 0.9 eV. It is already over 1 at 0.3 eV, the lowest energy that is looked at, so no onset is given. A clear window, in which it stays under 1 just above the plasmon, is looked for only where the plasmon lies under 5 eV.", "At 633 nm, by axis, ε is −3.3 + 19i across c and 8.1 + 25i along c. Depending on the polarisation, it reflects 56% across c and 54% along c, a contrast of 3 points by the unrounded values.", "The absorption of a small sphere of it in water has no strong, clear peak between 0.5 and 5 eV, but rises to 47 μm² per μm³ by 5 eV. The sphere's plasmon needs ε₁ near −3.5 and a small ε₂.", "From 0.92 eV to 2.28 eV, ε₁ is negative for one polarisation and positive for another, and that is the widest of several such stretches. But to count as hyperbolic it has to be larger in size than ε₂ in both, and no such range is 0.05 eV wide. Within that stretch it comes nearest at 1.52 eV, where ε is −7.2 + 27i across c and 11 + 23i along c."]}, "run_times": {"this_property": ["r²SCAN single point with independent-particle optics (4 atoms, 3,888 k-points, 972-point k-mesh for the optics, 69 bands, k·p interpolation between the k-points, spin-polarised): 1.9 min on 4 vCPUs (AMD EPYC)."]}}